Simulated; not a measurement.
{"molecule": "MoOCl(OtBu)", "what": "The cross section and rate for the ionisation of (tert-butoxo)chlorooxomolybdenum by electrons, with its polarisability, in the gas", "formula": "C4H9ClMoO2", "ligands": {"OtBu": "tert-butoxo"}, "about": "Each species is calculated as one molecule in vacuum, in its lowest form found. Molecules are chosen to fill series, and some have never been made.", "series": ["The ions of MoOClX, in the gas"], "method": {"structure": "The lowest form found of the neutral, a triplet, from starts that the learned potential OrbMol-v2 proposed. It was relaxed in ωB97X-D3(BJ), in PySCF.", "cross_section": "The binary-encounter-Bethe (BEB) model of Kim and Rudd (Phys. Rev. A 50, 3954), a formula with no fitted constant, on the binding and kinetic energies of Hartree–Fock orbitals from PySCF 2.15.1. Those are in def2-TZVP. The level with the largest share (86%) of the orbital that ωB97X-D3(BJ)'s ion lacks is moved to ωB97M-V's vertical ionisation energy, as is any that lies above that, and the others keep Hartree–Fock's energies, which are often too deep. The rates depend strongly on those levels, so they're rougher than the peak. It's the total over all the ions that a collision gives, but leaves out excitation followed by autoionisation. Orbitals of like energies are listed together. Atoms beyond Ne have that basis uncontracted, and SBKJC core potentials, after Huo and Kim (Chem. Phys. Lett. 319, 576). Ionisation from those cores is left out.", "on_G₀W₀'s_levels": "The same sum, on ωB97X-D3(BJ)'s orbitals in that basis, with their binding energies from PySCF's G₀W₀ (density-fitted, by analytic continuation), and with no level moved. Each estimates a band of the photoelectron spectrum, without spin–orbit coupling, though beyond about 20 eV a real band often breaks up into satellites. Levels that DFT puts deeper than 40 eV only keep DFT's energies, and are marked so. A level's make-up is Löwdin's, in the free atoms' orbitals. Each spin has levels of its own, which only roughly stand for the ion's multiplets.", "dipole_and_polarisability": "ωB97M-V without its VV10 term, in PySCF, with all electrons in x2c-TZVPPall and diffuse functions. The polarisability is the electronic part alone, from the dipole in small static fields."}, "checks_against_measurements": ["On 1 measured peak cross section of a transition metal's compound, BEB on Hartree–Fock's levels is off by 0.30 Å² (2.0%), but that is too few to judge. BEB on G₀W₀'s levels is off by 9.7%.", "The rates, and the cross sections away from the peak, aren't checked.", "On 23 measured first photoelectron bands of transition metals' compounds (mostly closed shells), G₀W₀ is off by a mean of 0.25 eV (2.6%) and at most 0.7 eV, which passes the limit of 5% that was set beforehand. Their deeper levels aren't checked.", "On 16 measured polarisabilities (of hydrides, halides, three metallocenes and OsO4), ωB97M-V is off by a mean of 0.31 Å³ (3.6%), which passes the limit of 6% that was set beforehand, as do its trends. It had no case like this one, so this counts as unchecked."], "vertical_ionisation_energy_eV": {"ωB97M-V": 8.47, "PBE0-D3(BJ)": 8.31, "r²SCAN-D4": 8.0, "B2GP-PLYP-D3(BJ)": 8.05}, "Hartree–Fock_orbitals_[binding_eV,kinetic_eV,electrons]": [[10.6, 53.6, 1, "moved to the ionisation energy"], [11.1, 47.9, 1], [12.2, 31.4, 2], [12.2, 33.7, 1], [12.5, 38.9, 4], [13.4, 39.7, 2], [13.6, 30.8, 1], [14.2, 37.7, 2], [14.3, 43.1, 2], [14.4, 30.3, 2], [14.6, 43.3, 1], [14.7, 35.9, 2], [15.4, 37.0, 2], [15.6, 39.6, 1], [15.7, 32.4, 2], [15.9, 49.7, 2], [16.1, 56.7, 2], [17.5, 33.9, 4], [18.1, 37.3, 2], [21.2, 44.8, 2], [25.9, 34.9, 4], [28.7, 15.9, 2], [29.2, 42.3, 2], [33.1, 81.2, 1], [34.7, 84.3, 1], [36.5, 69.5, 2], [49.9, 51.8, 1], [50.9, 50.2, 1], [53.4, 49.5, 1], [55.4, 49.9, 3], [83.1, 33.1, 1], [86.2, 32.7, 1], [306.1, 435.9, 8], [560.1, 794.5, 4]], "BEB_cross_section_Å²": {"10 eV": 0.107, "12 eV": 0.284, "15 eV": 1.55, "20 eV": 5.61, "30 eV": 12.0, "50 eV": 17.7, "70 eV": 19.3, "100 eV": 19.2, "200 eV": 15.7, "500 eV": 9.46, "1000 eV": 5.79}, "its_peak": {"eV": 82, "Å²": 19.4}, "BEB_rate_coefficient_for_Maxwellian_electrons_m³_per_s": {"kT = 2 eV": {"value": 2.8e-16, "with_the_methods'_highest_and_lowest_ionisation_energies": [2.8e-16, 3.2e-16]}, "kT = 3 eV": {"value": 2.6e-15, "with_the_methods'_highest_and_lowest_ionisation_energies": [2.6e-15, 2.8e-15]}, "kT = 5 eV": {"value": 2e-14, "with_the_methods'_highest_and_lowest_ionisation_energies": [2e-14, 2e-14]}, "kT = 10 eV": {"value": 1.2e-13, "with_the_methods'_highest_and_lowest_ionisation_energies": [1.2e-13, 1.2e-13]}}, "on_G₀W₀'s_levels": {"G₀W₀_levels_[binding_eV,kinetic_eV,electrons,make-up]": [[8.4, 56.7, 1, "55% Mo 4d, 23% Cl 3p"], [9.1, 46.4, 1, "62% Mo 4d"], [11.1, 43.2, 1, "40% O 2p, 31% Cl 3p"], [11.2, 36.5, 2, "61% Cl 3p, 22% O 2p"], [11.4, 42.6, 1, "35% O 2p, 31% Cl 3p"], [11.5, 31.7, 1, "59% Cl 3p"], [11.5, 43.0, 2, "40% Cl 3p, 35% O 2p"], [12.2, 33.3, 1, "40% Cl 3p, 25% Mo 4d"], [12.3, 40.3, 2, "40% Cl 3p, 30% O 2p"], [13.0, 38.3, 1, "48% C 2p, 26% H 1s"], [13.1, 42.1, 3, "39% C 2p, 28% O 2p"], [13.4, 38.0, 2, "29% C 2p, 20% Cl 3p"], [13.6, 33.9, 1, "45% C 2p, 32% H 1s"], [13.6, 51.4, 2, "58% O 2p, 26% Mo 4d"], [13.7, 29.9, 1, "54% C 2p, 39% H 1s"], [14.0, 46.0, 2, "36% O 2p, 24% C 2p"], [14.1, 41.8, 1, "31% O 2p, 23% C 2p"], [14.3, 46.4, 1, "31% O 2p, 30% C 2p"], [14.6, 31.8, 2, "49% C 2p, 28% H 1s"], [14.6, 37.3, 1, "40% C 2p, 23% O 2p"], [14.6, 41.6, 1, "32% C 2p, 29% O 2p"], [16.0, 32.1, 4, "57% C 2p, 20% H 1s"], [16.6, 36.9, 2, "50% C 2p"], [19.0, 47.1, 2, "28% O 2p, 21% C 2s"], [23.0, 35.7, 4, "47% C 2s, 32% H 1s"], [24.0, 16.1, 2, "91% Cl 3s"], [25.3, 44.5, 2, "51% C 2s"], [28.0, 84.4, 2, "80% O 2s"], [30.8, 69.0, 2, "61% O 2s"], [45.9, 50.5, 2, "98% Mo 4p", "DFT's"], [48.0, 49.8, 4, "95% Mo 4p", "DFT's"], [74.3, 33.1, 2, "97% Mo 4s", "DFT's"], [280.3, 435.5, 8, "99% C 1s", "DFT's"], [523.8, 793.8, 4, "100% O 1s", "DFT's"]], "BEB_cross_section_Å²": {"10 eV": 0.167, "12 eV": 0.644, "15 eV": 2.84, "20 eV": 7.87, "30 eV": 15.1, "50 eV": 21.1, "70 eV": 22.6, "100 eV": 22.3, "200 eV": 18.0, "500 eV": 10.7, "1000 eV": 6.51}, "its_peak": {"eV": 78, "Å²": 22.7}, "BEB_rate_coefficient_for_Maxwellian_electrons_m³_per_s": {"kT = 2 eV": 4.8e-16, "kT = 3 eV": 4.1e-15, "kT = 5 eV": 2.8e-14, "kT = 10 eV": 1.5e-13}, "agreement": "Its first level, at 8.42 eV, is 1% below ωB97M-V's vertical ionisation energy. Its peak is 17% above that on Hartree–Fock's levels, and its rate at kT = 3 eV is 57% above theirs."}, "in_ωB97M-V": {"dipole_moment_D": 4.23, "mean_polarisability_Å³": 16.6}, "atoms_in_ωB97X-D3(BJ)_Å": "Mo 0.000 0.000 0.000; O -0.818 1.186 -0.816; Cl 0.776 0.508 2.096; C -1.197 -3.157 -1.681; C 0.207 -2.557 -1.754; C 0.374 -1.690 -3.003; C 1.281 -3.641 -1.682; O 0.384 -1.723 -0.597; H -1.958 -2.361 -1.706; H -1.375 -3.830 -2.534; H -1.319 -3.731 -0.751; H -0.387 -0.893 -3.027; H 1.372 -1.226 -3.018; H 0.261 -2.296 -3.916; H 1.196 -4.327 -2.539; H 2.284 -3.187 -1.694; H 1.174 -4.222 -0.753", "run_times": ["ωB97X-D3(BJ) relaxations of a neutral species, with its vibrations, and its single points in four functionals and with spin–orbit coupling, and its ions at that structure, its Hartree–Fock orbitals and its dipole in small fields, in PySCF (17 atoms): 2,757 s on 8 vCPUs (AMD EPYC).", "ωB97X-D3(BJ) single points of a neutral and its cation, with the neutral's Hartree–Fock orbitals and G0W0 levels, in PySCF (17 atoms): 390 s on 8 vCPUs (AMD EPYC)."]}